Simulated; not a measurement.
{"formula": "SbO2", "space_group": "Pna2_1", "property": "relaxed structure and ground state", "method": {"name": "LAK", "program": "VASP 6.6.1", "in_general": "The crystal is relaxed with density functional theory in VASP, a plane-wave PAW code, using LAK, a meta-GGA functional, with spin. DFT starts from a learned potential's guess (PET-MAD or PET-OMat) where that lies near the starting structure, and from the starting structure too where the guess goes far. A few collinear magnetic orders are tried wherever a moment survives, and the relaxation keeps the starting symmetry unless such an order lowers it. All this is at 0 K, for perfectly ordered crystals, without zero-point energy, spin–orbit coupling, a Hubbard U or long-range dispersion forces. VASP gives the energies, forces and stresses, and our own optimiser moves the atoms and the cell, with the stress corrected for the finite cutoff.", "caveats": ["This is the usual orthorhombic Sb₂O₄. An early report has it as cubic."]}, "structure": {"cell": {"a": 5.519, "b": 4.89, "c": 11.968}, "sites": [["Sb", "4a", 0.0207, 0.0405, 0], ["Sb", "4a", 0.1308, 0.5011, 0.2483], ["O", "4a", 0.0816, 0.7947, 0.8044], ["O", "4a", 0.1529, 0.6659, 0.4057], ["O", "4a", 0.1474, 0.2903, 0.6921], ["O", "4a", 0.1794, 0.3402, 0.094]], "relaxed_in": "LAK", "starting_structure": "a measured one from the Crystallography Open Database", "before_relaxation": {"space_group": "Pna2_1", "cell": {"a": 5.434, "b": 4.809, "c": 11.779}, "sites": [["Sb", "4a", 0.0225, 0.0358, 0], ["Sb", "4a", 0.1273, 0.5008, 0.2483], ["O", "4a", 0.0822, 0.7979, 0.8052], ["O", "4a", 0.1482, 0.668, 0.4076], ["O", "4a", 0.1512, 0.2946, 0.6912], ["O", "4a", 0.1825, 0.3428, 0.0952]]}}, "values": {"volume_Å3_per_atom": 13.46, "density_g_per_cm3": 6.32, "formation_energy_eV_per_atom": -1.502, "band_gap_eV": 2.7, "least_direct_gap_eV": 2.71, "magnetic_order": "none"}, "measured": ["Measured at an unlisted temperature: a = 5.434 Å, b = 4.809 Å and c = 11.779 Å (Amador et al., Inorganic Chemistry, 1988; COD 9012516). The relaxed volume is 4.9% larger. In the measured cell, the relaxed fractional coordinates put every atom within 0.04 Å of its measured place."], "notes_on_the_results": {"notes": ["Relaxed SbO₂: space group Pna2_1, 24 atoms in the primitive cell, 13.46 Å³ per atom, 6.32 g/cm³", "Neighbours: Sb1 has 5 O (4 at 2.04 to 2.27 and 1 at 2.65 Å) [1 more O at 2.96 Å]. Sb2 has 6 O at 1.96 to 2.05 Å [SbO₆ octahedron, angles 81 to 99°]. O1 has 3 Sb (1 at 1.98, 1 at 2.00 and 1 at 2.65 Å, the nearest two 137° apart). O2 has 3 Sb (1 at 2.05, 1 at 2.06 and 1 at 2.21 Å). O3 has 2 Sb at 1.96 and 1.99 Å (137° apart). O4 has 3 Sb (1 at 2.03, 1 at 2.04 and 1 at 2.27 Å). The shortest Sb–Sb distance is 3.44 Å.", "Formation energy: −1.502 eV per atom, from rhombohedral Sb (space group R-3m) and O₂ molecules.", "Magnetism: no moments survive from a start with parallel spins.", "Band gap (LAK): 2.70 eV, indirect, from Γ to a point near k = (0, 0, 0.33). At their nearest, the two edges' k-points lie 0.17 Å⁻¹ apart. The least direct gap is 2.71 eV, at a point near k = (0, 0, 0.22). Here k is in the reciprocal axes of the conventional cell."]}, "run_times": {"this_calculation": ["VASP, LAK single point (24 atoms, 18 k-points, spin-polarised, light settings): 15 min on 4 vCPUs (AMD EPYC).", "VASP, LAK single point (24 atoms, 60 k-points): 7.1 min on 16 vCPUs (AMD EPYC).", "The learned potential PET-OMat, finite-difference Hessian to precondition DFT's relaxation (24 atoms): 10 s on 4 vCPUs (Intel Xeon).", "VASP, LAK relaxation (24 atoms, 18 k-points, 6 steps): 22 min on 16 vCPUs (AMD EPYC).", "VASP, LAK single point with band energies (24 atoms, 36 k-points, bands at 91 k-points): 25 min on 16 vCPUs (AMD EPYC).", "Together these used 15 vCPU-hours."]}}